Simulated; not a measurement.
{"reaction": "[B(NEtMe)3]2 → 2 B(NEtMe)3", "what": "Splitting the dimer of tris(ethylmethylamino)borane, in the gas", "ligands": {"NEtMe": "ethylmethylamido"}, "about": "Each species is calculated as one uncharged molecule in vacuum, in its lowest form found, whatever its form in a real solid, liquid or vapour. Molecules are chosen to fill series, and some have never been made.", "series": ["Splitting the dimer of M(NEtMe)3, in the gas", "Splitting the dimer of BZ3, in the gas"], "method": {"program": "The DFT code, in Gaussian basis sets, with all electrons and scalar relativity (X2C).", "structures": "Shapes, conformers and spins were searched with the learned potential OrbMol-v2. The lowest few of each spin were then relaxed in PBE0-D3(BJ), which also gave the harmonic vibrations. That used x2c-TZVPPall on C and H, and the energies' basis on other atoms.", "energies": "Single points on those structures, each with a search for lower electronic states, in x2c-TZVPPall (quadruple zeta from K on) with added diffuse functions, and with no counterpoise correction. Open shells are unrestricted, and so is a singlet where that lowers it. Each species has the spin that is lowest in ωB97M-V, which is the main method. ωB97M(2) is a double hybrid.", "thermal_terms": "An ideal gas at 1 bar, of rigid rotors with PBE0-D3(BJ)'s unscaled harmonic vibrations. The entropy of modes under about 100 cm⁻¹ is damped by Grimme's formula. Only one conformer counts, so entropies and free energies of floppy molecules are rough. All the methods share these terms, and the spin–orbit shift.", "charges_and_bond_orders": "Intrinsic charges and spin populations come from the DFT code's own form of intrinsic atomic orbitals, and bond orders are Wiberg–Mayer indices in similar orbitals.", "spin_orbit_coupling": "Only degenerate radicals' first-order lowering is counted, from their PBE0 orbitals, or for a free atom from the DFT code's built-in PBE atom."}, "check_against_measurements": "This reaction counts as unchecked, as the check had too few cases like it. On 20 measured enthalpies of splitting dimers (halides of Li, Na, K, Al, Ga, In, Sn and Fe, and Al2Me6), ωB97M-V is off by a mean of 5 kJ/mol (3.1%), and passes the marks that were set beforehand.", "check_of_the_search": "Of 139 random reactions that were searched again, with 2.5 times the effort and other random starts, 0 of 263 species and 2 of 32 saddles came out over 4 kJ/mol lower. The largest fall in a barrier was 41 kJ/mol (13%). The reaction enthalpies moved by a mean of 0.1 kJ/mol (0.04%). That leaves out 1 whose repeat hadn't ended.", "doubts": ["Some of these results are doubtful; see the notes after them."], "products_less_reactants": {"enthalpy_at_298_K_kJ_per_mol": {"ωB97M-V": 31.1, "PBE0-D3(BJ)": 26.3, "r²SCAN-D4": 25.8, "ωB97M(2)": 25.9}, "agreement": "The 4 values agree on its sign. They span 5 kJ/mol, or 17% of ωB97M-V's.", "its_parts_kJ_per_mol": {"ωB97M-V electronic energy": 36.8, "spin–orbit shift": 0.0, "PBE0-D3(BJ) zero-point energy": -3.0, "heating to 298 K": -2.7}, "PBE0-D3(BJ)_entropy_at_298_K_J_per_mol_K": 176, "ωB97M-V_Gibbs_energy_at_1_bar_kJ_per_mol": {"298 K": -21, "500 K": -61, "700 K": -101}, "D3(BJ)_dispersion's_part_of_PBE0's_value_kJ_per_mol": 34.5}, "ceilings_on_the_rate": {"method": "A rough ceiling, as no path was searched: the equilibrium constant, times the rate at which the two products would rejoin if every collision of hard spheres 5 Å across did so, and at most kT/h. A barrier to rejoining, a change of spin or the need to line up makes the real rate lower, perhaps by powers of ten. It's the forward rate alone, in the high-pressure limit, so a small molecule at a reactor's pressure can be far slower, and a surface far faster. The rates aren't checked against measurements, and an error of 10 kJ/mol changes one 8-fold at 300 °C. The methods share their entropies, whose error can be tenfold too, and isn't in the spread.", "200 °C": "In every method it's at the cap that kT/h sets, 10^13.0 per s, so the energies don't limit it.", "300 °C": "In every method it's at the cap that kT/h sets, 10^13.1 per s, so the energies don't limit it.", "400 °C": "In every method it's at the cap that kT/h sets, 10^13.1 per s, so the energies don't limit it."}, "species": [{"species": "[B(NEtMe)3]2", "name": "tris(ethylmethylamino)borane dimer", "formula": "C18H48B2N6", "spin": "singlet", "starts_relaxed": {"by the learned potential": 80, "by DFT, until clearly higher": 3}, "in_PBE0-D3(BJ)": {"bonds_to_the_centre": [{"ligand": "NEtMe", "count": 6, "distances_Å": {"B–N": 1.437}, "bond_order": 1.11, "relaxed_force_constant_N_per_m": 522, "ligand's_intrinsic_charge_e": -0.11}], "angles_degrees": {"N–B–N": [119, 120, 121]}, "distance_between_the_centres_Å": 4.916, "bond_order_between_the_centres": 0.0, "centre's_charge_e": {"intrinsic": 0.34, "Bader": 2.24}, "dipole_moment_D": 0.05, "highest_filled_level_eV": -5.74, "orbital_gap_eV": 5.46, "zero_point_energy_kJ_per_mol": 1785.6, "entropy_at_298_K_J_per_mol_K": 891, "strongest_harmonic_infrared_bands_[cm⁻¹,km/mol]": [[1319, 382], [1464, 321], [1533, 560], [2993, 432], [3133, 293]], "atoms_Å": "B 0.000 0.000 0.000; C 0.254 -1.423 -3.272; C -0.484 -1.543 -1.946; N 0.308 -1.150 -0.805; C 1.430 -2.008 -0.533; H -0.403 -1.699 -4.100; H 0.591 -0.396 -3.430; H 1.127 -2.076 -3.313; H -1.371 -0.910 -1.981; H -0.834 -2.580 -1.824; H 1.107 -3.055 -0.470; H 1.875 -1.744 0.425; H 2.217 -1.959 -1.296; C -3.218 -0.537 1.617; C -2.451 -0.569 0.303; N -1.366 0.381 0.237; C -1.769 1.760 0.337; H -3.716 0.421 1.775; H -3.988 -1.312 1.623; H -2.548 -0.715 2.461; H -2.034 -1.565 0.160; H -3.162 -0.398 -0.522; H -0.933 2.409 0.080; H -2.587 1.973 -0.365; H -2.117 2.044 1.337; C 2.613 2.366 -0.514; C 2.349 0.945 -0.037; N 1.058 0.773 0.588; C 0.908 1.467 1.839; H 3.589 2.428 -1.001; H 2.611 3.080 0.310; H 1.852 2.675 -1.234; H 3.145 0.647 0.660; H 2.408 0.272 -0.891; H 1.748 1.236 2.507; H -0.010 1.149 2.332; H 0.868 2.559 1.736; B 2.211 -3.515 2.632; C 0.774 -2.108 5.591; C 1.586 -1.766 4.349; N 1.273 -2.592 3.207; C -0.054 -2.404 2.682; H 1.078 -1.478 6.429; H 0.928 -3.152 5.873; H -0.295 -1.953 5.434; H 2.644 -1.888 4.578; H 1.431 -0.706 4.102; H -0.233 -1.342 2.471; H -0.164 -2.947 1.745; H -0.847 -2.741 3.362; C 5.002 -1.645 1.272; C 4.131 -1.865 2.500; N 3.616 -3.209 2.612; C 4.623 -4.227 2.765; H 5.896 -2.269 1.290; H 5.329 -0.604 1.222; H 4.447 -1.872 0.359; H 3.282 -1.181 2.461; H 4.713 -1.600 3.397; H 4.154 -5.172 3.034; H 5.323 -3.957 3.567; H 5.218 -4.396 1.859; C 0.907 -6.823 3.129; C 0.590 -5.458 2.535; N 1.754 -4.750 2.058; C 2.414 -5.369 0.939; H -0.004 -7.296 3.503; H 1.348 -7.497 2.393; H 1.607 -6.725 3.962; H -0.138 -5.583 1.719; H 0.110 -4.847 3.298; H 1.688 -5.608 0.151; H 3.150 -4.685 0.520; H 2.932 -6.301 1.195"}}, {"species": "B(NEtMe)3", "name": "tris(ethylmethylamino)borane", "formula": "C9H24BN3", "spin": "singlet", "starts_relaxed": {"by the learned potential": 48, "by DFT, until clearly higher": 2}, "in_PBE0-D3(BJ)": {"bonds_to_the_centre": [{"ligand": "NEtMe", "count": 3, "distances_Å": {"B–N": 1.437}, "bond_order": 1.12, "relaxed_force_constant_N_per_m": 522, "ligand's_intrinsic_charge_e": -0.12}], "angles_degrees": {"N–B–N": [120]}, "centre's_charge_e": {"intrinsic": 0.35, "Bader": 2.24}, "dipole_moment_D": 0.03, "highest_filled_level_eV": -5.83, "orbital_gap_eV": 5.58, "zero_point_energy_kJ_per_mol": 891.3, "entropy_at_298_K_J_per_mol_K": 534, "strongest_harmonic_infrared_bands_[cm⁻¹,km/mol]": [[1318, 217], [1467, 324], [1534, 301], [2976, 210], [2991, 306]], "atoms_Å": "B 0.000 0.000 0.000; C -1.037 -3.088 1.459; C 0.193 -2.249 1.144; N 0.052 -1.436 -0.040; C -0.030 -2.179 -1.270; H -1.258 -3.803 0.664; H -1.912 -2.448 1.591; H -0.886 -3.656 2.379; H 1.065 -2.912 1.045; H 0.391 -1.589 1.989; H 0.814 -2.876 -1.352; H -0.949 -2.772 -1.365; H 0.014 -1.497 -2.118; C -3.258 1.019 -1.045; C -2.043 0.211 -1.478; N -0.795 0.717 -0.958; C -0.407 2.001 -1.480; H -3.213 2.048 -1.404; H -3.331 1.043 0.045; H -4.173 0.572 -1.440; H -2.008 0.177 -2.577; H -2.164 -0.815 -1.133; H -0.415 1.987 -2.578; H -1.063 2.822 -1.164; H 0.604 2.242 -1.155; C -0.001 1.857 3.048; C 0.323 1.962 1.565; N 0.767 0.719 0.979; C 2.045 0.257 1.454; H 0.873 1.577 3.638; H -0.778 1.108 3.217; H -0.361 2.816 3.429; H 1.085 2.742 1.418; H -0.571 2.289 1.034; H 2.038 -0.049 2.508; H 2.372 -0.597 0.863; H 2.800 1.048 1.352"}}], "notes_on_the_results": {"doubts": ["By the learned potential, [B(NEtMe)3]2 has a rearranged form, with 2 C–H bonds broken and 2 C–N bonds broken and 2 C–C bonds formed and 2 N–H bonds formed, that is about 16 kJ/mol lower. The values are for the intact form."], "remarks": ["The lowest dimer found is a loose pair, with no bonded bridge."]}, "run_times": ["search over shapes, conformers and spins, with the learned potential OrbMol-v2, 2 runs (37 to 74 atoms): 288 to 1,867 s each on 4 vCPUs (AMD EPYC).", "PBE0-D3(BJ) relaxations and vibrations, in the DFT code (74 atoms): 68 s on one H200.", "single points in four functionals, with PBE0's charges and bond orders, in the DFT code (74 atoms): 47 s on one H200.", "PBE0-D3(BJ) relaxations and vibrations, in the DFT code (37 atoms): 252 s on 16 vCPUs (AMD EPYC).", "single points in four functionals, with PBE0's charges and bond orders, in the DFT code (37 atoms): 185 s on 16 vCPUs (AMD EPYC)."]}